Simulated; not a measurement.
{"formula": "SrNi3Zn2", "space_group": "P6/mmm", "property": "electric field gradients and quadrupole couplings", "method": {"name": "r²SCAN", "program": "our DFT code", "known_error": "In our tests on 74 crystals, 83 quadrupole couplings of various elements lay typically 10% from the measured ones, and within 25% four times in five, though small ones can be far off."}, "notes": ["The gradients are for atoms at rest. Vzz is the tensor's principal value of largest size. A coupling is the size of eQVzz/h, for the isotope's tabulated quadrupole moment Q (Stone, IAEA, INDC(NDS)-0833, 2021).", "The gradient at Ni is less sure than the known error says. In our repeats of gradients over 0.3 × 10²¹ V/m² that passed our other checks, our DFT code's and VASP's sizes differed by over a quarter at 17 of 48 sites of Ni and 12 of 44 of Ir, against 4% of all others."], "caution": "Some of these results are doubtful; see the notes after them.", "values": {"sites": {"Sr": {"Vzz_1e21_V_per_m2": 4.04, "asymmetry": 0.0, "isotope": "87Sr", "quadrupole_coupling_size_MHz": 29.8, "highest_NQR_line_MHz": 4.96}, "Ni": {"Vzz_1e21_V_per_m2": -2.66, "asymmetry": 0.33, "isotope": "61Ni", "quadrupole_coupling_size_MHz": 10.4, "highest_NQR_line_MHz": 5.31}, "Zn": {"Vzz_1e21_V_per_m2": -7.39, "asymmetry": 0.0, "Vzz_axis": "along c", "isotope": "67Zn", "quadrupole_coupling_size_MHz": 21.8, "highest_NQR_line_MHz": 6.54}}}, "structure": {"cell": {"a": 5.265, "c": 3.832}, "sites": [["Sr", "1a", 0, 0, 0], ["Ni", "3g", 0.5, 0, 0.5], ["Zn", "2c", "1/3", "2/3", 0]], "relaxed_in": "r²SCAN", "starting_structure": "a calculated one from the Open Quantum Materials Database"}, "ground_state": {"method": "r²SCAN", "program": "our DFT code", "energy_above_hull_meV_per_atom": 8, "magnetic_order": "none"}, "notes_on_the_results": {"notes": ["At Sr and Ni, a coarser mesh of k-points may change the gradient by up to a quarter, or by 0.04 × 10²¹ V/m² where it is small."]}, "run_times": {"this_property": ["Our DFT code, r²SCAN single point with electric field gradients, 2 runs (6 atoms): 24 s (2,448 k-points) and 35 s (5,376 k-points) on 4 vCPUs (AMD EPYC)."]}}